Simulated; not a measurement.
{"formula": "YBiRuO6", "space_group": "P-31c", "property": "magnetic ground state among collinear orders", "method": {"name": "r²SCAN", "program": "dft", "known_error": "On oxides and halides that come out as metals without a U in our tests, it told rightly whether a magnet has a net moment or is an antiferromagnet in 25 of 44, and gave moments to 32 of 38 that have no magnetic order. Its competing phases and elements may have used any of our builds. Put on one zero, their energies agreed within 0.13 meV per atom in nine of ten, but about one magnetic run in fifty ended in another state."}, "notes": ["The moments are spins alone, and a site's is that within a sphere whose radius is about 0.4 of its atom's shortest bond. That holds only a third to three quarters of a 4d or 5d ion's spin.", "The values with spin–orbit coupling rest on a further run, with no atom moved and the spins started along c. All the others leave it out.", "The polarisation is averaged over about 0.1 eV.", "Without a U, r²SCAN can turn an insulating oxide or halide with moments into a metal.", "The magnetic orders were compared without spin–orbit coupling, which is strong on Ru, and can change which is lowest.", "r²SCAN can give a metal moments that are too large, or that the real one lacks, and can choose the wrong order."], "caution": "Some of these results are doubtful; see the notes after them.", "values": {"magnetic_order": "ferromagnetic", "kind_of_order_is_decided_in_this_method": true, "net_moment_μB_per_formula_unit": 2.1, "magnetisation_T": 0.2, "site_moments_μB": {"Bi": -0.03, "Ru": 1.27, "O": 0.06}, "spin_polarisation_at_fermi_level_percent": 83, "with_spin_orbit": {"sizes_of_spin_moments_μB": {"Ru": 1.26}, "net_spin_moment_μB_per_formula_unit": 2.09}, "without_it_on_the_same_k_points": {"sizes_of_spin_moments_μB": {"Ru": 1.27}, "net_spin_moment_μB_per_formula_unit": 2.08}, "list_of_orders": [{"order": "parallel spins", "energy_meV_per_magnetic_atom": 0}, {"order": "spins opposed in 2/3 of the Ru–Ru pairs at 5.49 Å and 2/3 at 5.60 Å", "energy_meV_per_magnetic_atom": 21}, {"order": "spins opposed in none of the Ru–Ru pairs at 5.49 Å and half at 5.60 Å", "energy_meV_per_magnetic_atom": 24}, {"order": "spins opposed in 2/3 of the Ru–Ru pairs at 5.49 Å and half at 5.60 Å", "energy_meV_per_magnetic_atom": 37}]}, "structure": {"cell": {"a": 5.486, "c": 9.245}, "sites": [["Y", "2c", "1/3", "2/3", 0.25], ["Bi", "2b", 0, 0, 0], ["Ru", "2d", "2/3", "1/3", 0.25], ["O", "12i", 0.0405, 0.3738, 0.6322]], "relaxed_in": "r²SCAN", "starting_structure": "a calculated one from the Alexandria database"}, "ground_state": {"method": "r²SCAN", "program": "dft", "energy_above_hull_meV_per_atom": 112}, "notes_on_the_results": {"notes": ["By their coarse meshes of k-points, the list's energies can be several meV off.", "This is the lowest state found from nine collinear starts. The list's distances and energies, per Ru, are from rougher runs with fewer k-points, on the structure relaxed from parallel spins. With the two compared states relaxed and with the full k-points, the best other state lies 19.6 meV per Ru higher. The list leaves out further states, from +42 up."]}}